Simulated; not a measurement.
{"property": "binding of a point defect to a dislocation", "host": "GaP", "host_structure": "zinc-blende", "dislocation": "90° Shockley partial", "burgers_vector": "1/6⟨112⟩, 2.23 Å long", "line": "⟨110⟩", "glide_plane": "{111}", "core": "Ga core", "form": "glide set, with the double-period reconstruction", "defect": "interstitial Li", "series": ["Interstitials at the 90° Shockley partial (Ga core; double period) in GaP, by defect", "Interstitial Li at the dislocations of GaP, by dislocation"], "definition": "The defect's energy in the perfect crystal less that at its best place found at the core, each over the same cell without it, so that a positive value means attraction. The defect is defined by the atoms added and removed, and may take any shape. The main value has the Fermi level at the middle of each method's own gap, and on each side the charge that HSE06 makes stable there, among those found. The cores' own bands keep their filling.", "cell": "A periodic cell of 576 atoms, 15.4 Å long along the line, has two straight dislocations of opposite sign, joined by a ribbon of intrinsic stacking fault. Each lies 19 Å from the nearest other, and the cell was strained to cancel its mean stress, except along the line. The two cores are chemically unlike, and can carry opposite charges, which shifts each one's electrostatic potential. One dislocation takes the defect.", "method": "Plane-wave PAW DFT in our DFT code, at 0 K, with no vibrations or spin–orbit coupling. Every run has a cutoff of 330 eV (the middle of its fade, and below the program's default for many elements) and Gaussian smearing of 0.01 eV. r²SCAN relaxed the structures, at its own lattice. The values in HSE06 and a dielectric-dependent r²SCAN hybrid (10.7% exact exchange, which is 1/ε∞ in r²SCAN) are single points on those. Each supercell's energy follows our DFT code's search for lower electronic states, magnetic ones included. The reference is a perfect supercell of 576 atoms with the same length along the line. Forces are under 0.02 eV/Å, at the k-point (¼, ¼, ¼). Charged cells have Kumagai and Oba's correction, with r²SCAN's static permittivity (a mean of 11.4), and the two cells are aligned by the potential at the atoms farthest from the cores. A charge counts only where our own test finds its carriers bound to the defect, and not spread through the cell or along a core. A carrier that only a hybrid's own relaxation would trap is missed.", "search": "At the core the learned potential PET-MAD made 96 relaxations, from unlike hollows and other places and from random leaps. At each charge of the main search another learned potential relaxed 76 starts. In 120 more in all, the interstitial had changed places with a near atom. DFT relaxed 16 structures: the lowest of those, and at other charges its own lowest and some with a bond opened. The perfect crystal was searched likewise, with 9 in DFT.", "known_errors": "This kind of calculation missed its small check against measurements. In Si, r²SCAN binds neutral O 44% and neutral B 90% more strongly than measured, and neutral Au 53% more weakly, though measurements average over sites. A weaker check of sites, mostly against images of nitride alloys, passed with 9 of 10: in eight cases in GaN, AlN and diamond (four from one experiment) r²SCAN puts the solute on the observed side of the core, as its size alone would, and in GaN it picks the dislocation that gathers more Al, but not the one that gathers more Mg. Binding energies in other hosts, and the charge levels, are unchecked. In 15 repeats, a cell with 1.8 times the atoms changed r²SCAN's binding by 0.025 eV (3%) on average, and by up to 0.08 eV (20%) for a charged dopant in GaAs. In 5, a longer line changed it by 0.016 eV (1%) on average. In 29 random cases, two searches from different seeds, one twice as wide and neither with exchanges of atoms, gave main values within 0.05 eV in 25. For a vacancy and an interstitial in SiC they differed by 0.6 and 0.7 eV (19 and 66%). In 6 cases the energy at some charge differed by over 0.1 eV, so the other charges and the levels are less sure. On 67 bindings in 14 semiconductors, r²SCAN in VASP differed by 0.024 eV (2%) on average, and at most by 0.18 eV (43%), for Cu in InP. That leaves out five in which VASP ended in another spin state, and those in which it gave no value. In 58 tests of r²SCAN, PBEsol and RPBE on small cells, these settings gave forces within 0.5% of those at 600 eV with the default cores.", "doubts": ["A charged defect's binding here includes the electrostatic potential of a charged line, which depends on the distance to the other core, and in a real crystal on its screening."], "charge": {"at_the_core": 1, "in_the_perfect_crystal": 1}, "binding_energy_eV": {"r²SCAN": 0.69, "HSE06": 0.68, "dielectric-dependent r²SCAN hybrid": 0.71}, "agreement": "All find attraction. They span 0.03 eV, or 4% of their mean size.", "by_charge": {"+3": {"r²SCAN at the core": "4 P + 5 Ga at 2.54–2.98 Å, 0.0 μB, but not stable while the clean core is neutral, so the core itself may hold these carriers", "r²SCAN in the perfect crystal": "leaves holes in a band"}, "+2": {"r²SCAN at the core": "4 P + 5 Ga at 2.54–2.97 Å, 1.0 μB, but not stable while the clean core is neutral, so the core itself may hold these carriers", "r²SCAN in the perfect crystal": "not calculated"}, "+1": {"r²SCAN at the core": "4 P + 5 Ga at 2.54–2.98 Å, 0.0 μB", "r²SCAN in the perfect crystal": "4 P + 6 Ga at 2.39–2.79 Å, 0.0 μB", "binding_eV": {"r²SCAN": 0.69, "HSE06": 0.68}}, "0": {"r²SCAN at the core": "changes the other dislocation's bonds, probably by passing carriers to it", "r²SCAN in the perfect crystal": "leaves electrons in a band"}, "−1": {"r²SCAN at the core": "changes the other dislocation's bonds, probably by passing carriers to it", "r²SCAN in the perfect crystal": "3 P + 4 Ga at 2.35–2.76 Å, 0.0 μB, and metastable, as freeing carriers to a band gains 0.60 eV"}}, "charge_levels": {"about": "Transitions between the charges that count, in eV above the perfect crystal's valence edge, so with no shallow, hydrogen-like ones. HSE06 has only the charges that r²SCAN makes stable in or near its gap, at the core or in the crystal. The core's are given only within the window in which the clean core stays neutral, as judged by the clean array's bands and by opening a bond to trap two carriers.", "r²SCAN": {"crystal's_gap": 1.85, "in_the_perfect_crystal": "none found", "window": [0.45, 1.27], "at_the_core": "none found", "binding_eV_with_the_Fermi_level_at_the_window's_ends": [0.69, 0.69]}, "HSE06": {"crystal's_gap": 2.23, "in_the_perfect_crystal": "none found", "window": [0.75, 1.72], "at_the_core": "none found", "binding_eV_with_the_Fermi_level_at_the_window's_ends": [0.68, 0.68]}}, "by_place": {"about": "r²SCAN's binding at each unlike place that it relaxed, with the charge +1 there and in the perfect crystal.", "columns": ["x from the core's middle (Å)", "y", "the clean site's volume (% over the crystal's)", "nearest atoms", "binding (eV)"], "rows": [[1.3, -0.6, 3.3, "4 P + 5 Ga at 2.54–2.98 Å", 0.69], [-1.5, -0.6, 3.2, "4 P + 5 Ga at 2.52–3.14 Å", 0.64], [-1.5, 0.8, 1.4, "4 Ga + 4 P at 2.48–2.95 Å", 0.62], [1.3, 0.8, 1.4, "4 Ga + 4 P at 2.47–2.93 Å", 0.6]]}, "structures_in_r²SCAN": {"about": "Of the main states. Atoms are given in Å from the guest, with z along the line, and at the core y normal to {111}. The crystal's nearest neighbours are 2.36 Å apart. An interstitial's clean site is the six nearest atoms of the clean cell. A Löwdin charge depends on its basis, and suits only a comparison of the two places.", "clean_core": {"period_ang": 7.71, "in_7.71_ang_of_line": {"rings_of_3_4_5_or_7_atoms": {"5": 4, "7": 8}, "atoms_without_their_four_usual_neighbours": {"Ga bonded to 1 Ga and 3 P": 4}}, "shortest_and_longest_bonds_ang": {"Ga–P": [2.31, 2.51], "Ga–Ga": [2.46, 2.46]}, "least_and_greatest_bond_angle_deg": [93, 137]}, "at_the_core": {"ang_from_the_core's_middle": 1.4, "side": "away from the extra half-plane (stretched)", "clean_site's_Voronoi_volume_percent_over_the_crystal's": 3.3, "electron's_potential_energy_at_the_clean_site_over_the_far_atoms'_eV": 0.49, "nearest_atoms": "4 P + 5 Ga at 2.54–2.98 Å", "host_atoms_that_moved_over_0.3_bonds": 0, "Lowdin_charge_e": 0.78, "moment_added_to_the_cell_muB": 0.0, "charge_correction_eV": 0.07, "atoms": ["Li 0.00 0.00 0.00", "P 2.50 0.45 -0.11", "P -2.16 0.40 1.32", "P -0.63 0.44 -2.51", "P -0.17 -2.64 -0.27", "Ga -2.09 1.41 -0.95", "Ga 1.50 1.39 1.93", "Ga 2.21 -1.93 -0.24", "Ga -1.57 -1.93 1.60", "Ga 1.62 1.19 -2.19", "Ga -1.20 -1.88 -2.30", "Ga -0.78 1.36 2.95", "P -1.42 3.61 -0.38"]}, "in_the_perfect_crystal": {"nearest_atoms": "4 P + 6 Ga at 2.39–2.79 Å", "host_atoms_that_moved_over_0.3_bonds": 0, "Lowdin_charge_e": 0.77, "moment_added_to_the_cell_muB": 0.0, "charge_correction_eV": 0.07, "atoms": ["Li 0.00 0.00 0.00", "P -1.13 0.80 -1.95", "P 0.00 -2.40 0.00", "P 2.26 0.80 0.00", "P -1.13 0.80 1.96", "Ga -1.14 -1.61 -1.97", "Ga 1.14 1.61 -1.97", "Ga 2.28 -1.61 0.00", "Ga -1.14 -1.61 1.97", "Ga 1.14 1.61 1.97", "Ga -2.28 1.61 0.00"]}}, "run_times": ["r²SCAN relaxation of the host alone in the dipole's cell, with a search for lower electronic states, in our DFT code (576 atoms): 44 s on one H200.", "a search of a defect's sites and shapes, with the learned potential PET-MAD, 2 runs (576 atoms): 285 to 391 s each on 16 vCPUs (AMD EPYC).", "r²SCAN relaxation of the defect in the dipole's cell, with a search for lower electronic states, in our DFT code, 16 runs (577 atoms): 45 to 134 s each on one H100.", "relaxations with a learned potential, and not DFT, 12 runs (577 atoms): 4 to 22 s each on one shared H100.", "r²SCAN relaxation of the host after the guest has left, in the dipole's cell, with a search for lower electronic states, in our DFT code (576 atoms): 62 s on one H100.", "HSE06 single point of the defect in the dipole's cell, with a search for lower electronic states, in our DFT code, 2 runs (577 atoms): 89 to 91 s each on one H100.", "HSE06 single point of the host alone in the dipole's cell, with a search for lower electronic states, in our DFT code (576 atoms): 79 s on one H200.", "r²SCAN relaxation of carriers that the clean core traps, in the dipole's cell, with a search for lower electronic states, in our DFT code, 2 runs (576 atoms): 54 to 75 s each on one H200.", "HSE06 single point of carriers that the clean core traps, in the dipole's cell, with a search for lower electronic states, in our DFT code (576 atoms): 81 s on one H200.", "dielectric-dependent r²SCAN hybrid single point of the defect in the dipole's cell, with a search for lower electronic states, in our DFT code (577 atoms): 119 s on one H100.", "dielectric-dependent r²SCAN hybrid single point of the host alone in the dipole's cell, with a search for lower electronic states, in our DFT code (576 atoms): 105 s on one H200.", "r²SCAN relaxation of the host alone in the perfect supercell, with a search for lower electronic states, in our DFT code (576 atoms): 35 s on one H200.", "r²SCAN relaxation of the defect in the perfect supercell, with a search for lower electronic states, in our DFT code, 9 runs (577 atoms): 43 to 89 s each on one H100.", "HSE06 single point of the defect in the perfect supercell, with a search for lower electronic states, in our DFT code, 2 runs (577 atoms): 93 to 94 s each on one H100.", "HSE06 single point of the host alone in the perfect supercell, with a search for lower electronic states, in our DFT code (576 atoms): 79 s on one H200.", "dielectric-dependent r²SCAN hybrid single point of the defect in the perfect supercell, with a search for lower electronic states, in our DFT code (577 atoms): 127 s on one H100.", "dielectric-dependent r²SCAN hybrid single point of the host alone in the perfect supercell, with a search for lower electronic states, in our DFT code (576 atoms): 112 s on one H200."]}